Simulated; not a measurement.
{"formula": "Ti3PdZn4", "space_group": "Pmmn", "property": "magnetic ground state among collinear orders", "method": {"name": "r²SCAN", "program": "dft", "known_error": "On metals with no moment on V to Ni or in an f shell in our tests, it told rightly whether a magnet has a net moment or is an antiferromagnet in 4 of 7, gave moments to 7 of 18 that have no magnetic order, and made weak magnets' moments several times too large. Its competing phases and elements may have used any of our builds. Put on one zero, their energies agreed within 0.13 meV per atom in nine of ten, but about one magnetic run in fifty ended in another state."}, "notes": ["The moments are spins alone, and a site's is that within a sphere whose radius is about 0.4 of its atom's shortest bond.", "A label such as Ti1 counts that element's sites, in the structure's order.", "r²SCAN can give a metal moments that are too large, or that the real one lacks, and can choose the wrong order."], "caution": "Some of these results are doubtful; see the notes after them.", "values": {"magnetic_order": "antiferromagnetic", "kind_of_order_is_decided_in_this_method": false, "net_moment_μB_per_formula_unit": 0.0, "site_moments_μB": {"Ti1": [0.61, -0.61], "Ti2": [0.43, -0.43]}, "list_of_orders": [{"order": "spins opposed in none of the Ti2–Ti2 pairs at 2.75 Å, all of the Ti1–Ti2 pairs at 2.75 Å, none of the Ti1–Ti1 pairs at 5.13 Å and none of the Ti2–Ti2 pairs at 5.20 Å", "energy_meV_per_magnetic_atom": 0}, {"order": "spins opposed in none of the Ti2–Ti2 pairs at 2.75 Å, all of the Ti1–Ti2 pairs at 2.75 Å and none of the Ti2–Ti2 pairs at 5.20 Å (0.3 to 0.6 μB on only 5/6 of the Ti)", "energy_meV_per_magnetic_atom": 0.8}, {"order": "the ground state's order (spins opposed in none of the Ti2–Ti2 pairs at 2.75 Å, all of the Ti1–Ti2 pairs at 2.75 Å, none of the Ti1–Ti1 pairs at 5.13 Å and all of the Ti2–Ti2 pairs at 5.20 Å)", "energy_meV_per_magnetic_atom": 1.0}, {"order": "spins opposed in all of the Ti2–Ti2 pairs at 2.75 Å, none of the Ti1–Ti2 pairs at 2.75 Å, all of the Ti1–Ti1 pairs at 5.13 Å and none of the Ti2–Ti2 pairs at 5.20 Å (0.3 μB on Ti)", "energy_meV_per_magnetic_atom": 8.3}]}, "structure": {"origin_choice": 2, "cell": {"a": 4.309, "b": 8.661, "c": 6.437}, "sites": [["Ti", "2a", 0.25, 0.25, 0.1327], ["Ti", "4e", 0.25, 0.0003, 0.8676], ["Pd", "2a", 0.25, 0.25, 0.6199], ["Zn", "2b", 0.25, 0.75, 0.1333], ["Zn", "2b", 0.25, 0.75, 0.6019], ["Zn", "4e", 0.25, 0.5046, 0.3832]], "relaxed_in": "r²SCAN", "starting_structure": "a calculated one from the Alexandria database"}, "ground_state": {"method": "r²SCAN", "program": "dft", "energy_above_hull_meV_per_atom": 97}, "notes_on_the_results": {"notes": ["By their coarse meshes of k-points, the list's energies can be several meV off.", "The magnetic order is undecided, since the lowest states are too close to rank with confidence. One of them has a net moment of 0.7 μB per formula unit, and the values are for another. Spins are opposed in all of the Ti1–Ti2 pairs at 2.75 Å and in all at 3.06 Å.", "This is the lowest state found from 28 collinear starts. The list's distances and energies, per Ti, are from rougher runs with fewer k-points, on the structure relaxed from parallel spins. With the full k-points, and relaxed only where that promised a gain, this state lies 0.5 meV per Ti below the state that parallel spins led to. Relaxing this order promised next to no gain, so its structure is the one to which the parallel start relaxed. The order that is lowest in the list ends 0.5 meV per Ti above this one. Some spins of a parallel start turned over by themselves, so there is no relaxed parallel state to compare with. One of the rougher runs did end with its spins parallel (0.4 μB on only 2/3 of the Ti), at +5.2 on the list's scale. The list leaves out further states, from +2.0 up."]}}